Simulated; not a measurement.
{"formula": "NaTbP4O12", "space_group": "P2_1/c", "property": "band gap", "method": {"name": "HSE06, without phonons or spin–orbit coupling", "program": "our DFT code"}, "notes": ["Real 4f levels can lie within the gap, and absorb light below it.", "Coordinates of k are in the reciprocal axes of the conventional cell.", "The remaining notes are on the crystal's structure and ground state.", "Tb is calculated as trivalent, with its 4f electrons held in the core, so their moment and levels are left out. Its PAW file is pslibrary's, regenerated with an added f projector that was set by agreement with VASP."], "values": {"band_gap_eV": 7.71, "gap_type": "direct", "valence_top_at": "Γ", "conduction_bottom_at": "Γ", "least_direct_gap_eV": 7.71}, "structure": {"cell": {"a": 7.167, "b": 13.027, "c": 12.026, "beta": 125.93}, "sites": [["Na", "4e", 0.0624, 0.2226, 0.0627], ["Tb", "4e", 0.4632, 0.2187, 0.9767], ["P", "4e", 0.0058, 0.6028, 0.2565], ["P", "4e", 0.1126, 0.6151, 0.7362], ["P", "4e", 0.3441, 0.6288, 0.1963], ["P", "4e", 0.4316, 0.0911, 0.7005], ["O", "4e", 0.074, 0.5126, 0.7909], ["O", "4e", 0.0943, 0.6269, 0.1649], ["O", "4e", 0.0989, 0.3517, 0.3979], ["O", "4e", 0.1931, 0.6101, 0.4068], ["O", "4e", 0.2041, 0.1669, 0.2961], ["O", "4e", 0.22, 0.8109, 0.3519], ["O", "4e", 0.2936, 0.5807, 0.7065], ["O", "4e", 0.3297, 0.712, 0.1065], ["O", "4e", 0.346, 0.163, 0.5835], ["O", "4e", 0.3519, 0.5216, 0.1347], ["O", "4e", 0.3633, 0.1111, 0.794], ["O", "4e", 0.4757, 0.1328, 0.153]], "relaxed_in": "r²SCAN", "starting_structure": "a measured one from the Crystallography Open Database"}, "ground_state": {"method": "r²SCAN", "program": "our DFT code", "energy_above_hull_meV_per_atom": 0, "band_gap_eV": 6.53, "magnetic_order_without_4f_moments": "none"}, "notes_on_the_results": {"notes": ["The valence bands are as high at a point near k = (0.28, 0, −0.29), to within 0.01 eV.", "The remaining notes are on the crystal's structure and ground state.", "Tb's filled 4f level can really lie above the anions' bands, and narrow the gap greatly. Tb₂O₃'s measured optical gap is 3.8 eV (quoted by Gillen et al., arXiv:1208.0503), while in our test HSE06 gave 5.1 with Tb's 4f shell frozen."], "on_the_method": {"known_error": "In our tests on 19 crystals other than halides to which it gave over 6 eV, HSE06 missed the measured gap, mostly an edge of absorption, by 0.65 eV on average, and was usually too narrow."}}, "run_times": {"this_property": ["Our DFT code, HSE06 single point with band energies (72 atoms, 8 k-points, bands at 5 k-points): 11 min on 32 vCPUs (Intel Xeon)."]}}